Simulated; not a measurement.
{"formula": "KNa2Pu2O7", "space_group": "Cmcm", "property": "effective masses", "method": {"name": "r²SCAN without spin–orbit coupling or phonons, as the bare bands' conductivity masses, averaged over each edge's carriers at 300 K", "program": "The DFT code and BoltzTraP2 26.3.1"}, "notes": ["A carrier's mass is the harmonic mean over directions.", "The distance to the next band is the least at one k-point, among the states within 0.1 eV of the edge.", "A density-of-states mass is that of one band with both spins which would hold as many carriers.", "The moments are held in their order, which a real crystal may have lost at 300 K. Another order, even of nearly the same energy, can halve or double a heavy mass.", "In reality an actinide's 5f bands are much changed by spin–orbit coupling and by correlation, which are left out, so the figures for any edge that is made of them are only a rough guide.", "Coordinates of k are in the reciprocal axes of the conventional cell.", "The remaining notes are on the crystal's structure and ground state.", "A partly filled 5f shell has several states in r²SCAN, and a calculation can end in one that is up to 0.1 eV per atom above the lowest, with another gap and another ranking of the magnetic orders. An order of the 5f electrons can distort a crystal far more here than it really does: in our tests it strained a cubic one by 3.5%.", "r²SCAN puts the filled 5f levels of plutonium too high and the empty ones too low, so the real gap may be much wider than r²SCAN's, as it was by 1.5 to 2 eV in our tests of three dioxides.", "With spin–orbit coupling a gap in r²SCAN is usually too narrow, so it needn't be nearer the real one than the gap without.", "r²SCAN can choose the wrong magnetic order, or give one to a crystal that really has none."], "caution": "Some of these results are doubtful; see the notes after them.", "values": {"electron_mass_mₑ": 4.0, "electron_masses_by_direction_mₑ": {"along a": 2.3, "along b": 4.3, "along c": 14}, "electron_density_of_states_mass_mₑ": 3.0, "effective_density_of_conduction_states_at_300_K_per_cm3": 1.3e+20, "conduction_bottom_at": "zone-boundary point k = (0, 1, 0)", "distance_to_the_next_conduction_band_of_its_spin_eV": 0.0, "distance_to_the_conduction_bottom_of_the_other_spin_eV": 0.76, "hole_mass_mₑ": 4.5, "hole_masses_by_direction_mₑ": {"along a": 2.2, "along c": 6.2, "along b": 23}, "hole_density_of_states_mass_mₑ": 4.8, "effective_density_of_valence_states_at_300_K_per_cm3": 2.6e+20, "valence_top_at": "near k = (0, 1, 0.36)", "distance_to_the_next_valence_band_of_its_spin_eV": 0.0, "distance_to_the_valence_top_of_the_other_spin_eV": 1.15}, "structure": {"cell": {"a": 6.079, "b": 19.488, "c": 6.089}, "sites": [["K", "4c", 0, 0.2493, 0.25], ["Na", "8e", 0.2438, 0, 0], ["Pu", "4c", 0, 0.641, 0.25], ["Pu", "4c", 0, 0.8602, 0.25], ["O", "4c", 0, 0.5431, 0.25], ["O", "4c", 0, 0.7395, 0.25], ["O", "4c", 0, 0.9642, 0.25], ["O", "16h", 0.2357, 0.1425, 0.513]], "relaxed_in": "r²SCAN", "starting_structure": "a calculated one from the Alexandria database"}, "ground_state": {"method": "r²SCAN", "program": "dft", "energy_above_hull_meV_per_atom": 81, "magnetic_order": "ferromagnetic", "kind_of_order_is_decided_in_this_method": false}, "notes_on_the_results": {"notes": ["HSE06 puts the conduction bottom near k = (0, 1, 0.24), so the electrons' masses may differ from these.", "HSE06 puts the valence top near k = (0, 1, 0.24), so the holes' masses may differ from these.", "The gap of these bands, 0.58 eV, is well under HSE06's, 2.20, so their edges may be other states than the real ones, or have other shapes.", "The remaining notes are on the crystal's structure and ground state.", "The crystal's relaxation began in space group I4/mmm with 12 atoms in the primitive cell, and didn't keep that symmetry.", "The ground state's moments on plutonium are the spins alone, without the orbital moments that spin–orbit coupling brings. The real moments on plutonium, and their order, may be quite different, or they may vanish.", "The magnetic order is undecided, since an order that lay near or below parallel spins in rougher runs has no final run on this structure."], "on_the_method": {"known_error": "We have no test on magnets or on bands as narrow as its electrons' and holes', whose masses depend strongly on the functional, and whose real carriers often hop as small polarons."}}, "run_times": {"this_property": ["r²SCAN single point with band energies, 5 runs (24 atoms, 120 k-points, spin-polarised): from 63 s (bands at 159 k-points) to 94 s (bands at 320 k-points) on 16 vCPUs (AMD EPYC), summing to 6.5 min.", "BoltzTraP2, band interpolation and Boltzmann transport (24 atoms, 14 bands, 363 irreducible k-points): 7 s on 4 vCPUs (Intel Xeon).", "Together these used 1.7 vCPU-hours."]}}